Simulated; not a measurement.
{"formula": "Mg3Pt5", "space_group": "Cmmm", "property": "plasma frequency and Fermi velocity", "method": {"name": "r²SCAN", "program": "The DFT code and BoltzTraP2 26.3.1", "known_error": "In our tests on 28 metals, its plasma frequencies missed the measured ones by 13% in the median and were mostly too high, most of all in the magnets Fe and FeSn, at 1.7 and 2.6 times the measured."}, "notes": ["BoltzTraP2 interpolated the bands from 723 irreducible k-points. The sums over the Fermi surface are at 300 K, without spin–orbit coupling. The plasma frequency is Drude's, unscreened. All electrons are taken to have one mean free path λ, which isn't calculated. Correlations that make electrons heavier are left out."], "values": {"plasma_frequency_eV": 4.97, "rms_fermi_velocity_1e5_m_per_s": 5.43, "resistivity_times_mean_free_path_1e-16_ohm_m2": 11.8, "lowest_plasma_frequency_eV": 4.61, "highest_plasma_frequency_eV": 5.36, "resistivity_times_mean_free_path_along_best_axis_1e-16_ohm_m2": 9.9, "resistivity_times_mean_free_path_along_worst_axis_1e-16_ohm_m2": 13.7}, "structure": {"cell": {"a": 7.599, "b": 7.963, "c": 4.056}, "sites": [["Mg", "2a", 0, 0, 0], ["Mg", "4j", 0, 0.2705, 0.5], ["Pt", "2b", 0.5, 0, 0], ["Pt", "4e", 0.25, 0.25, 0], ["Pt", "4h", 0.2331, 0, 0.5]], "relaxed_in": "r²SCAN", "starting_structure": "a calculated one from the Alexandria database"}, "ground_state": {"method": "r²SCAN", "program": "dft", "energy_above_hull_meV_per_atom": 1, "magnetic_order": "none"}, "notes_on_the_results": {"notes": ["The plasma frequency is 5.36 eV along b, 4.91 along a and 4.61 along c, with a root mean square of 4.97. On their own k-mesh, these sums have 0.49 states per eV and atom at the Fermi level.", "The resistivity times λ is 9.90 × 10⁻¹⁶ Ω m² along b, 12.6 along a and 13.7 along c, with a harmonic mean of 11.8."]}, "run_times": {"this_property": ["r²SCAN single point with band energies (8 atoms, 360 k-points, bands at 111 k-points): 18 s on 4 vCPUs (AMD EPYC).", "r²SCAN single point with band energies, 4 runs (8 atoms, 360 k-points): from 8 s (bands at 275 k-points) to 12 s (bands at 723 k-points) on 16 vCPUs (AMD EPYC), summing to 38 s.", "BoltzTraP2, band interpolation and Boltzmann transport, 3 runs (8 atoms): from 6 s (5 bands, 111 irreducible k-points) to 10 s (6 bands, 723 irreducible k-points) on 4 vCPUs (Intel Xeon), summing to 24 s.", "Together these used 13 vCPU-minutes."]}}